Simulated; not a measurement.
{"formula": "MgSO4", "space_group": "Cmcm", "property": "point defect", "of": {"defect": "Li on Mg's site"}, "method": {"name": "HSE06 supercell at one k-point, with the atoms held where r²SCAN left them after a search in PBEsol, and corrected for its size", "program": "VASP 6.6.1, with our DFT code for the band gap and the permittivities, and pydefect 0.10.1 for the correction", "known_error": "Only two deep acceptors' levels were checked, which were 0.06 and 0.13 eV deeper than measured; it binds localised holes less deeply than our study in r²SCAN, by up to 2 eV in the widest gaps."}, "notes": ["Charges from +3 to −1 were calculated, in a supercell of 96 atoms whose images lie 10.4 Å apart. There, at one mean-value k-point, away from Γ, VASP relaxed 13 defect structures with PBEsol, and then, with r²SCAN, the best at each charge that the defect held. A relaxation stops, often at its first step in the second functional, once it is predicted to gain under 4 meV more in the first or 8 meV in the second, and that gain is counted. One that runs out of steps may have up to 50 meV left. The size correction (after Kumagai and Oba) uses a static permittivity of 5.0 to 8.6 by axis.", "Only the nearest neighbours are listed, so longer bonds may be left out.", "The remaining notes are on the crystal's structure and ground state.", "The gap in r²SCAN is typically 20 to 30% too narrow, by our tests."], "caution": "Some of these results are doubtful; see the notes after them.", "values": {"host_band_gap_eV": 7.79, "stable_charges": [0, -1], "further_charges_may_be_stable": true, "transition_levels": [{"charges": "0/-1", "above_valence_band_eV": 0.72, "below_conduction_band_eV": 7.07}]}, "structure": {"cell": {"a": 5.184, "b": 7.899, "c": 6.464}, "sites": [["Mg", "4a", 0, 0, 0], ["S", "4c", 0, 0.351, 0.25], ["O", "8f", 0, 0.2493, 0.0621], ["O", "8g", 0.2346, 0.4622, 0.25]], "relaxed_in": "r²SCAN", "starting_structure": "a measured one from the Crystallography Open Database"}, "ground_state": {"method": "r²SCAN", "program": "our DFT code", "energy_above_hull_meV_per_atom": 0, "magnetic_order": "none"}, "notes_on_the_results": {"notes": ["VASP then ran HSE06 on two of the defect's structures and on the perfect cell, with the atoms held. Those are the states that were stable in r²SCAN or might become so, and the hybrid hasn't tested any other charge. The valence-band top is the perfect cell's highest level, moved by r²SCAN's step from its k-point to the true top, and the gap of 7.8 eV is HSE06's by our DFT code.", "As the Fermi level rises through the gap, the defect's charge goes from 0 to −1. (0/−1) lies 0.72 eV above the valence-band top and 7.07 eV below the conduction-band bottom. No positive state was found to be stable in the gap (but no starting structure put a second hole into the first one's distortion).", "Counting from the valence-band top, the study from r²SCAN's energies, in the same gap, has (0/−1) at 1.88 eV. That study's energy at a charge of 0 isn't plain r²SCAN's, whose self-interaction tends to spread a carrier. The trapped hole's energy is taken from its orbital, as calculated in the same structure without that carrier.", "At a charge of −1, it has 6 O at 2.01 to 2.23 Å, where Mg had 6 O at 2.01 to 2.14 Å. At a charge of 0, with one unpaired electron and 66% of the atoms' spin on one O, it has 6 O at 1.91 to 2.24 Å, where Mg had 6 O at 2.01 to 2.14 Å.", "With self-interaction taken out, the study in r²SCAN traps a hole 1.88 eV from the valence-band top, at a charge of 0. Methods can differ by half an eV or more on such a carrier, even on one structure.", "HSE06 often makes so wide a gap too narrow, by a few tenths of an eV or, in the widest, by over 2 eV, so levels may lie further from one edge or both than is given, and one just inside the true gap may be missed."]}, "run_times": {"this_property": ["Our DFT code, r²SCAN single point (12 atoms, 72 k-points): 6 s on 4 vCPUs (AMD EPYC).", "Our DFT code, HSE06 single point with band energies (12 atoms, 48 k-points, bands at 1 k-point): 16 s on 16 vCPUs (AMD EPYC).", "Our DFT code, r²SCAN single point with band energies (12 atoms, 180 k-points, bands at 4 k-points): 10 s on 4 vCPUs (AMD EPYC).", "Our DFT code, r²SCAN DFPT Γ-point phonons, permittivity and Born charges with their ground state (12 atoms, 72 k-points, further k-points of its own for the field's response): 17 s on 16 vCPUs (AMD EPYC).", "pydefect, finite-size charge corrections, 20 runs: 2 to 4 s each on 4 vCPUs, summing to 57 s.", "Its runs, timed or not, include those on the perfect crystal, and the semilocal search for the defect's structures."]}}